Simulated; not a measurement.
{"formula": "BaCo2Ge2", "space_group": "I4/mmm", "property": "magnetic ground state among collinear orders", "method": {"name": "r²SCAN", "program": "dft", "known_error": "On metals of V to Ni other than oxides and halides in our tests, it told rightly whether a magnet has a net moment or is an antiferromagnet in 82 of 96, made strong magnets' net moments 14% too large on average, and gave moments to 13 of 22 that have no magnetic order."}, "notes": ["The moments are spins alone, and a site's is that within a sphere whose radius is about 0.4 of its atom's shortest bond.", "r²SCAN puts the magnetic metals Cr, Fe and Co too low in energy beside many of their compounds, so one that has been made can seem unstable, most of all where that element is among its competing phases.", "r²SCAN can give a metal moments that are too large, or that the real one lacks, and can choose the wrong order."], "caution": "Some of these results are doubtful; see the notes after them.", "values": {"magnetic_order": "antiferromagnetic", "kind_of_order_is_decided_in_this_method": true, "net_moment_μB_per_formula_unit": 0.0, "site_moments_μB": {"Co": [1.3, -1.3]}, "list_of_orders": [{"order": "the ground state's order (spins opposed in half of the Co–Co pairs at 2.90 Å and none at 5.98 Å)", "energy_meV_per_magnetic_atom": -65}, {"order": "spins opposed in half of the Co–Co pairs at 2.90 Å and all at 5.98 Å", "energy_meV_per_magnetic_atom": -63}, {"order": "spins opposed in all of the Co–Co pairs at 2.90 Å and none at 5.98 Å (1.0 μB on Co)", "energy_meV_per_magnetic_atom": -30}, {"order": "spins opposed in all of the Co–Co pairs at 2.90 Å and all at 5.98 Å (1.0 μB on Co)", "energy_meV_per_magnetic_atom": -28}, {"order": "parallel spins (0.2 μB on Co)", "energy_meV_per_magnetic_atom": 0}]}, "structure": {"cell": {"a": 4.106, "c": 11.968}, "sites": [["Ba", "2a", 0, 0, 0], ["Co", "4d", 0, 0.5, 0.25], ["Ge", "4e", 0, 0, 0.3439]], "relaxed_in": "r²SCAN", "starting_structure": "a calculated one from the Materials Project"}, "ground_state": {"method": "r²SCAN", "program": "dft", "energy_above_hull_meV_per_atom": 53}, "notes_on_the_results": {"notes": ["By their coarse meshes of k-points, the list's energies can be several meV off.", "Spins are opposed in half of the Co–Co pairs at 2.90 Å and in all at 4.11 Å. The spins form alternating (110) layers, 2.9 Å apart.", "This is the lowest state found from 16 collinear starts. The list's distances and energies, per Co, are from rougher runs with fewer k-points, on one structure close to the final one. With the two compared states relaxed and with the full k-points, this state lies 26 meV per Co below the state without moments. The list leaves out further states, from −0.3 up.", "In its magnetic order, a distortion strains the crystal by up to 0.6%, which is averaged out in the structure that is given."]}}